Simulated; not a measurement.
{"formula": "Bi4GeTe6S", "space_group": "P-3m1", "property": "lattice thermal conductivity", "of": {"temperature_K": 600}, "method": {"name": "the phonons' Boltzmann equation with three-phonon, four-phonon and isotope scattering, and wave-like tunnelling between branches, on forces from r²SCAN+rVV10", "program": "The DFT code, phono3py 4.13 and FourPhonon 1.3, with our own scripts for the force constants", "known_error": "In our tests near 300 K, some in PBEsol, crystals that were too anharmonic for this method or had imaginary modes came out at 0.3 to 4 times the measured value."}, "notes": ["Te and S are ordered here on sites with like surroundings, over which a real sample may mix them at random. The conductivity is the ordered model's. Scattering by disorder is left out, so the disordered alloy's may be several times lower, above all where it mixes unlike masses.", "An element's sites are numbered in the order in which the structure lists them.", "Wavevectors q are in the reciprocal axes of the conventional cell.", "The vibrations are calculated without spin–orbit coupling, which can shift them with such heavy atoms.", "The remaining notes are on the crystal's structure and ground state.", "Without spin–orbit coupling, the gap in r²SCAN+rVV10 of a compound of Pb, Bi or Po can be far wider than the real one, as it is in PbTe and Bi₂Te₃.", "With spin–orbit coupling a gap in r²SCAN+rVV10 is usually too narrow, so it needn't be nearer the real one than the gap without."], "caution": "Some of these results are doubtful; see the notes after them.", "structure": {"cell": {"a": 4.302, "c": 24.113}, "sites": [["Bi", "2d", "1/3", "2/3", 0.1562], ["Bi", "2d", "1/3", "2/3", 0.4291], ["Ge", "1a", 0, 0, 0], ["Te", "2c", 0, 0, 0.229], ["Te", "2d", "1/3", "2/3", 0.6437], ["Te", "2d", "1/3", "2/3", 0.9312], ["S", "1b", 0, 0, 0.5]], "relaxed_in": "r²SCAN+rVV10", "starting_structure": "a calculated one, made by putting other elements into a structure from the Materials Project or the Crystallography Open Database and relaxing it with the learned potential PET-OMat"}, "values": {"conductivity_W_per_m_K": null}, "ground_state": {"method": "r²SCAN+rVV10", "program": "dft", "energy_above_hull_meV_per_atom": 18, "magnetic_order": "none"}, "notes_on_the_results": {"notes": ["The conductivity isn't settled, since at 600 K the calculated widths of its phonons are on average 12.5% of their frequencies, and we trust this perturbation theory only up to 8%. Without four-phonon scattering, whose calculated rates are unsure once they are so high, the mean width would be 7.6%. The fitted force constants give no imaginary phonon.", "Much of the heat would pass by tunnelling between modes, which this method overestimates in a crystal of weakly bound layers, chains or molecules. The solution itself came to 0.57 W/(m K), as a mean over directions. That and the figures below may be far off, and count as no values. In our tests, crystals that were too anharmonic mostly came out at 0.4 to 0.9 times their measured conductivities, but CuI at 4 times. The force constants were fitted to the forces in 90 randomly displaced supercells, with Born charges found by perturbation theory with r²SCAN.", "By direction, the solution came to 0.71 W/(m K) in the plane of a and b, and 0.30 along c. The lowest isn't settled, since much of it is tunnelling between modes, which this method overestimates across weakly bound layers or chains.", "The heat capacity is 1.28 MJ/(m³ K). In displacements as large as classical thermal motion's, the cubic forces are 30% of the harmonic ones. The strongest bonds set that figure, which says little of a loosely held atom. Over all the modes, most of which carry little heat, the phonons' widths are on average 12.5% of their frequencies, and would be 7.6% without four-phonon scattering. Four-phonon collisions make 20% of the scattering of those that carry the heat.", "Half of the heat is carried by phonons below 27 cm⁻¹, and nine tenths below 107, in a spectrum that reaches 225. Half is carried by free paths of over 6.1 nm, in modes that hold 1.3% of the heat capacity. Half is carried by phonons that are faster than 1.2 km/s, and half by those that live longer than 5.1 ps. These medians follow whichever modes still carry the heat, so more scattering can raise them.", "By frequency, in steps of 20 cm⁻¹ from zero, the shares of the heat are 37, 29, 15, 3, 4, 6 and 4%, with 2% above 140. By branch, counted from the lowest at each wavevector, the first 6 carry 17, 11, 10, 8, 13 and 7%, and the other 30 together 33%.", "These are the 8 modes with the largest shares of the heat on this mesh of 675 wavevectors, each with its number of equivalent wavevectors, its frequency, speed and lifetime, and their joint share: branch 5 at q = (0, 1/15, 1/3), ×6, 19 cm⁻¹, 2.4 km/s, 19 ps, 4.9%; branch 1 at q = (1/15, 0, 0), ×6, 10 cm⁻¹, 1.8 km/s, 22 ps, 3.9%; branch 1 at q = (1/15, 0, 1/3), ×6, 10 cm⁻¹, 1.2 km/s, 52 ps, 3.5%; branch 5 at q = (1/15, 0, 0), ×6, 19 cm⁻¹, 2.1 km/s, 13 ps, 3.2%; branch 3 at q = (0, 0, 1/3), ×2, 10 cm⁻¹, 2.0 km/s, 49 ps, 3.0%; branch 2 at q = (1/15, 0, 0), ×6, 11 cm⁻¹, 1.7 km/s, 14 ps, 2.2%; branch 5 at q = (1/15, 0, 1/3), ×6, 22 cm⁻¹, 2.1 km/s, 11 ps, 2.1%; branch 1 at q = (0, 1/15, 1/3), ×6, 12 cm⁻¹, 1.6 km/s, 16 ps, 1.9%. The modes nearest Γ also stand for the longer waves that the mesh misses, so their shares, and those of the lowest frequencies, depend on the mesh. The four-phonon rates are sampled at random, so the lifetime and share of a mode that is scattered mostly that way can be far off.", "It would be 18% higher without four-phonon scattering, the same with one isotope of each element, and 1% lower by relaxation times, which treat every collision as resisting the flow. Tunnelling between modes gives 40% of it, or 0.23 W/(m K), which is left out of the shares of the heat above. Our own correction for the longest sound waves, which phono3py's mesh samples poorly, gives 7% of the conductivity. In grains of 100 nm, whose walls scatter every phonon, it is 0.53 W/(m K), or 93% as much. That includes 0.23 W/(m K) of tunnelling, which was calculated again with the walls' scattering added to the modes' widths. Of the heat in those grains, tunnelling aside, half is carried below 31 cm⁻¹ and nine tenths below 114, and the lowest three branches carry 35%. Tunnelling isn't calculated again for the mean values without four-phonon scattering and with one isotope of each element, but is held at 0.23 W/(m K).", "By the fitted force constants, the lowest optical mode at Γ is 13 cm⁻¹, moving the atoms mostly perpendicular to c, with 60% of its kinetic energy on Bi (38% on Bi2 and 22% on Bi1) and 33% on Te (18% on Te2); and the lowest mode of the waves that double the cell, at A, is 9 cm⁻¹, moving the atoms mostly perpendicular to c, with 46% of its kinetic energy on Bi (46% on Bi1) and 44% on Te (22% on Te1 and 22% on Te3). Under 40 cm⁻¹ the fit can be off by tens of cm⁻¹, and can hide a weak instability. A mode can be low because its atoms are heavy, so these shares needn't show which atom is held most loosely.", "At 600 K its phonons are strongly damped. Heat then also shifts their frequencies, which is left out, and can change the value by a third or more.", "A separate calculation of its harmonic spectrum, by frozen waves, found no imaginary mode at its own wavevectors."]}, "run_times": {"this_property": ["Drawing of randomly displaced supercells: 1 s on 4 vCPUs (AMD EPYC).", "r²SCAN+rVV10 single point, 94 runs: from 10 s (36 atoms, 8 k-points) to 57 s (60 atoms, 6 k-points) on 16 vCPUs, summing to 29 min.", "r²SCAN DFPT permittivity and Born charges with their ground state (12 atoms, 144 k-points, 288-point k-mesh for the density and further k-points of its own for the field's response): 79 s on 16 vCPUs (AMD EPYC).", "phono3py and FourPhonon, phonon Boltzmann transport with three-phonon scattering and randomly sampled four-phonon processes, after a fit of force constants to given forces (12 atoms, 675 three-phonon q-points): 4.5 min on 16 vCPUs (AMD EPYC).", "Together these used 9.2 vCPU-hours."]}}